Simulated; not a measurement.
{"formula": "Y2CuGe", "space_group": "Amm2", "property": "optical response and colour of a metal", "method": {"name": "r²SCAN", "program": "dft", "known_error": "In our tests on 21 metals, its reflectance near 633 nm missed the measured one by 4 percentage points in the median, but by 19 to 28 in copper, TiN and AuAl₂, and in an earlier test by 38 in VN."}, "notes": ["The spectrum is that of independent particles, without local fields or spin–orbit coupling. The free electrons' damping isn't calculated, but taken as 0.1 eV. The transitions between bands are smeared by 0.1 eV, and their lifetimes, which would smooth peaks and dips, are left out.", "A reflectance is a flat surface's at normal incidence, and the colour is that of its mirror reflection in daylight. They and ε are means over polarisations. The film is free-standing and has that mean ε, and the sunlight is AM1.5G. The sphere is far smaller than the wavelength, and a value for a range is a mean over photon energy. The dip is the lowest clear local minimum from 390 to 750 nm, and its place is only rough.", "r²SCAN puts the filled d bands of Cu too high, so any transitions from them begin too low, in a true metal by some tenths of an eV.", "The lowest plasmon is taken as the first energy at which ε₁ rises through zero with an ε₂ under 2, or under 5 if that zero is sharp. The strongest peak of energy loss can lie far higher. Over 8 eV ε₁ often grazes zero, so the plasmon can be many eV wide, and another zero could have counted. Its energy hasn't been tested against measurement."], "structure": {"cell": {"a": 4.126, "b": 4.073, "c": 10.747}, "sites": [["Y", "2a", 0, 0, 0], ["Y", "2b", 0.5, 0, 0.2764], ["Cu", "2a", 0, 0, 0.7108], ["Ge", "2b", 0.5, 0, 0.5635]], "relaxed_in": "r²SCAN", "starting_structure": "a calculated one from the Open Quantum Materials Database"}, "values": {"unscreened_plasma_energy_of_free_electrons_eV": 2.48, "least_unscreened_plasma_energy_over_polarisations_eV": 1.72, "polarisation_of_plasmon_and_onset": "along b", "lowest_plasmon_eV": 13.95, "interband_onset_eV": null, "reflectance_percent": {"450 nm": 37, "550 nm": 47, "633 nm": 50, "650 nm": 50}, "permittivity_at_633_nm": {"ε1": 1.5, "ε2": 17}, "dip_in_reflectance": {"wavelength_nm": 740, "reflectance_percent": 43}, "interband_ε2": {"0.5 eV": 38, "0.75 eV": 22, "1 eV": 22, "1.25 eV": 26, "1.5 eV": 16, "2 eV": 16, "3 eV": 8.1, "5 eV": 9.8}, "colour_CIELAB": {"L*": 74, "a*": -2, "b*": 10, "C*": 10}, "sunlight_absorbed_by_an_opaque_piece_percent": 52, "daylight_through_a_10_nm_film_percent": 32, "width_of_hyperbolic_range_eV": 0.0, "absorption_of_a_small_sphere_in_water_um2_per_um3": {"400 to 700 nm": 20, "700 to 1350 nm": 6.8}, "mean_interband_ε2_from_800_to_2500_nm": 24}, "ground_state": {"method": "r²SCAN", "program": "dft", "energy_above_hull_meV_per_atom": 37, "magnetic_order": "none"}, "notes_on_the_results": {"notes": ["The free electrons' plasma energy is 2.48 eV (1.9 along a, 3.4 along b and 1.7 along c). The plasmon is given for light polarised along b, where the crystal conducts best. That polarisation's ε₁ first rises through zero at 0.95 eV, but with an ε₂ of 16 that is too damped to count as a plasmon. The lowest zero that is sharp, or has little loss, is the plasmon at 13.95 eV.", "Up to 8 eV, the mean ε₂ of the transitions between bands has a local peak of 10 at 5.1 eV. For light polarised along b, the ε₂ of the transitions between bands is already over 1 at 0.3 eV, the lowest energy that is looked at, so no onset is given. A clear window, in which it stays under 1 just above the plasmon, is looked for only where the plasmon lies under 5 eV.", "At 633 nm, by axis, ε is −2.0 + 15i along a, 2.9 + 16i along b and 3.7 + 20i along c. Depending on the polarisation, it reflects 52% along a, 47% along b and 51% along c, a contrast of 5 points.", "The absorption of a small sphere of it in water has no strong, clear peak between 0.5 and 5 eV, but rises to 42 μm² per μm³ by 5 eV. The sphere's plasmon needs ε₁ near −3.5 and a small ε₂.", "From 1.88 eV to 2.80 eV, ε₁ is negative for one polarisation and positive for another, and that is the widest of several such stretches. But to count as hyperbolic it has to be larger in size than ε₂ in both, and no such range is 0.05 eV wide. Within that stretch it comes nearest at 2.64 eV, where ε is 2.0 + 7.7i along a, 0.20 + 9.2i along b and −2.5 + 9.1i along c."]}, "run_times": {"this_property": ["r²SCAN single point with independent-particle optics (4 atoms, 672 k-points, 336-point k-mesh for the optics, 65 bands, k·p interpolation between the k-points): 57 s on 4 vCPUs (AMD EPYC)."]}}